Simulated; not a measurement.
{"series": "infrared bands: on hydroxylated monoclinic HfO₂(-111), with 2.3 terminal OH and 2.3 bridging OH per nm²: MEt₃ binds at O–H and loses Et as C₂H₆", "what_changes": "the central atom M", "about": "These values are gathered from the members' own records, and the series may have further members that aren't given here. A pair of members is compared in the methods that have both. The methods disagree on it if two put it in opposite orders, each by more than any stated margin, and it's otherwise too close to tell if one is within that margin. Signs are counted likewise. A percentage is null where the mean size is within the margin. Agreement between methods doesn't show that they're right.", "quantities": [{"quantity": "the harmonic wavenumber of the mean C–H stretch of CH₃ on C, after the step, in cm⁻¹", "methods_and_checks": ["Plane-wave PAW DFT on slabs in VASP 6.6.1, with each method's force constants at its own minimum, for the atoms around the named group alone. In the quantity's name, M stands for an added group's central atom, A for one of the face's own atoms other than C, N, O or a chalcogen, and Hal for a halogen. A mean is over r²SCAN+rVV10's modes of that motion, by our code's assignment, whatever their phase or intensity, so neither it nor a highest mode need be where a member's band peaks. The other methods' modes are matched to those. Anharmonicity, which these values lack, lowers a stretch of H by about 4%, or more if it's hydrogen-bonded. Against 27 measured bands of groups on oxides and nitrides, mostly as powders or films, r²SCAN+rVV10's wavenumbers (with anharmonicity for stretches of H, and otherwise harmonic) are a median 1.5% off, or 27 cm⁻¹, with 11 too high. 25 are within 6%, and the worst is 9% off. Of 24 differences of 20 cm⁻¹ or more between like bands, 19 have the right sign, and their median error is 60%. 2 more measured bands couldn't be matched with a calculated one. 1 hadn't finished, and couldn't turn the verdict. That missed our marks, which were a median of 2.5%, nine in ten within 6%, four signs in five, and differences to 50%."], "members": [{"member": "Al (monomer)", "r²SCAN+rVV10": 3011.0, "rev-vdW-DF2": 2933.0, "PBEsol": 2949.0}, {"member": "Ga", "r²SCAN+rVV10": 3031.0, "rev-vdW-DF2": 2952.0, "PBEsol": 2967.0}], "agreement": {"margin": 10.0, "all methods": {"on_each_member's_sign": {"agree": 2, "disagree": 0}, "on_each_pair's_order": {"agree": 1, "disagree": 0}}, "rev-vdW-DF2 against r²SCAN+rVV10": {"on_each_member's_sign": {"agree": 2, "disagree": 0}, "on_each_pair's_order": {"agree": 1, "disagree": 0}, "mean_difference": -78.5, "mean_absolute_difference_as_percent_of_the_mean_size": 2.6, "mean_absolute_difference_in_changes_between_members_as_percent_of_their_mean_size": 5.0}, "PBEsol against r²SCAN+rVV10": {"on_each_member's_sign": {"agree": 2, "disagree": 0}, "on_each_pair's_order": {"agree": 1, "disagree": 0}, "mean_difference": -63.0, "mean_absolute_difference_as_percent_of_the_mean_size": 2.1, "mean_absolute_difference_in_changes_between_members_as_percent_of_their_mean_size": 10.0}}}, {"quantity": "the harmonic wavenumber of the mean C–H stretch of CH₂ on C and M, after the step, in cm⁻¹", "methods_and_checks": ["Plane-wave PAW DFT on slabs in VASP 6.6.1, with each method's force constants at its own minimum, for the atoms around the named group alone. In the quantity's name, M stands for an added group's central atom, A for one of the face's own atoms other than C, N, O or a chalcogen, and Hal for a halogen. A mean is over r²SCAN+rVV10's modes of that motion, by our code's assignment, whatever their phase or intensity, so neither it nor a highest mode need be where a member's band peaks. The other methods' modes are matched to those. Anharmonicity, which these values lack, lowers a stretch of H by about 4%, or more if it's hydrogen-bonded. Against 27 measured bands of groups on oxides and nitrides, mostly as powders or films, r²SCAN+rVV10's wavenumbers (with anharmonicity for stretches of H, and otherwise harmonic) are a median 1.5% off, or 27 cm⁻¹, with 11 too high. 25 are within 6%, and the worst is 9% off. Of 24 differences of 20 cm⁻¹ or more between like bands, 19 have the right sign, and their median error is 60%. 2 more measured bands couldn't be matched with a calculated one. 1 hadn't finished, and couldn't turn the verdict. That missed our marks, which were a median of 2.5%, nine in ten within 6%, four signs in five, and differences to 50%."], "members": [{"member": "Al (monomer)", "note": "Here it's the mean C–H stretch of CH₂ on Al and C.", "r²SCAN+rVV10": 2972.0, "rev-vdW-DF2": 2894.0, "PBEsol": 2917.0}, {"member": "Ga", "note": "Here it's the mean C–H stretch of CH₂ on C and Ga.", "r²SCAN+rVV10": 3003.0, "rev-vdW-DF2": 2928.0, "PBEsol": 2944.0}], "agreement": {"margin": 10.0, "all methods": {"on_each_member's_sign": {"agree": 2, "disagree": 0}, "on_each_pair's_order": {"agree": 1, "disagree": 0}}, "rev-vdW-DF2 against r²SCAN+rVV10": {"on_each_member's_sign": {"agree": 2, "disagree": 0}, "on_each_pair's_order": {"agree": 1, "disagree": 0}, "mean_difference": -76.5, "mean_absolute_difference_as_percent_of_the_mean_size": 2.6, "mean_absolute_difference_in_changes_between_members_as_percent_of_their_mean_size": 9.7}, "PBEsol against r²SCAN+rVV10": {"on_each_member's_sign": {"agree": 2, "disagree": 0}, "on_each_pair's_order": {"agree": 1, "disagree": 0}, "mean_difference": -57.0, "mean_absolute_difference_as_percent_of_the_mean_size": 1.9, "mean_absolute_difference_in_changes_between_members_as_percent_of_their_mean_size": 12.9}}}, {"quantity": "the harmonic wavenumber of the mean umbrella of CH₃ on C, after the step, in cm⁻¹", "methods_and_checks": ["Plane-wave PAW DFT on slabs in VASP 6.6.1, with each method's force constants at its own minimum, for the atoms around the named group alone. In the quantity's name, M stands for an added group's central atom, A for one of the face's own atoms other than C, N, O or a chalcogen, and Hal for a halogen. A mean is over r²SCAN+rVV10's modes of that motion, by our code's assignment, whatever their phase or intensity, so neither it nor a highest mode need be where a member's band peaks. The other methods' modes are matched to those. Anharmonicity, which these values lack, lowers a stretch of H by about 4%, or more if it's hydrogen-bonded. Against 27 measured bands of groups on oxides and nitrides, mostly as powders or films, r²SCAN+rVV10's wavenumbers (with anharmonicity for stretches of H, and otherwise harmonic) are a median 1.5% off, or 27 cm⁻¹, with 11 too high. 25 are within 6%, and the worst is 9% off. Of 24 differences of 20 cm⁻¹ or more between like bands, 19 have the right sign, and their median error is 60%. 2 more measured bands couldn't be matched with a calculated one. 1 hadn't finished, and couldn't turn the verdict. That missed our marks, which were a median of 2.5%, nine in ten within 6%, four signs in five, and differences to 50%."], "members": [{"member": "Al (monomer)", "r²SCAN+rVV10": 1375.0, "rev-vdW-DF2": 1343.0, "PBEsol": 1322.0}, {"member": "Ga", "r²SCAN+rVV10": 1382.0, "rev-vdW-DF2": 1350.0, "PBEsol": 1329.0}], "agreement": {"margin": 10.0, "all methods": {"on_each_member's_sign": {"agree": 2, "disagree": 0}, "on_each_pair's_order": {"agree": 0, "disagree": 0, "too_close_to_tell": 1}}, "rev-vdW-DF2 against r²SCAN+rVV10": {"on_each_member's_sign": {"agree": 2, "disagree": 0}, "on_each_pair's_order": {"agree": 0, "disagree": 0, "too_close_to_tell": 1}, "mean_difference": -32.0, "mean_absolute_difference_as_percent_of_the_mean_size": 2.3, "mean_absolute_difference_in_changes_between_members_as_percent_of_their_mean_size": null}, "PBEsol against r²SCAN+rVV10": {"on_each_member's_sign": {"agree": 2, "disagree": 0}, "on_each_pair's_order": {"agree": 0, "disagree": 0, "too_close_to_tell": 1}, "mean_difference": -53.0, "mean_absolute_difference_as_percent_of_the_mean_size": 3.8, "mean_absolute_difference_in_changes_between_members_as_percent_of_their_mean_size": null}}}, {"quantity": "the harmonic wavenumber of the mean scissor of CH₂ on C and M, after the step, in cm⁻¹", "methods_and_checks": ["Plane-wave PAW DFT on slabs in VASP 6.6.1, with each method's force constants at its own minimum, for the atoms around the named group alone. In the quantity's name, M stands for an added group's central atom, A for one of the face's own atoms other than C, N, O or a chalcogen, and Hal for a halogen. A mean is over r²SCAN+rVV10's modes of that motion, by our code's assignment, whatever their phase or intensity, so neither it nor a highest mode need be where a member's band peaks. The other methods' modes are matched to those. Anharmonicity, which these values lack, lowers a stretch of H by about 4%, or more if it's hydrogen-bonded. Against 27 measured bands of groups on oxides and nitrides, mostly as powders or films, r²SCAN+rVV10's wavenumbers (with anharmonicity for stretches of H, and otherwise harmonic) are a median 1.5% off, or 27 cm⁻¹, with 11 too high. 25 are within 6%, and the worst is 9% off. Of 24 differences of 20 cm⁻¹ or more between like bands, 19 have the right sign, and their median error is 60%. 2 more measured bands couldn't be matched with a calculated one. 1 hadn't finished, and couldn't turn the verdict. That missed our marks, which were a median of 2.5%, nine in ten within 6%, four signs in five, and differences to 50%."], "members": [{"member": "Al (monomer)", "note": "Here it's the mean scissor of CH₂ on Al and C.", "r²SCAN+rVV10": 1433.0, "rev-vdW-DF2": 1393.0, "PBEsol": 1369.0}, {"member": "Ga", "note": "Here it's the mean scissor of CH₂ on C and Ga.", "r²SCAN+rVV10": 1439.0, "rev-vdW-DF2": 1397.0, "PBEsol": 1374.0}], "agreement": {"margin": 10.0, "all methods": {"on_each_member's_sign": {"agree": 2, "disagree": 0}, "on_each_pair's_order": {"agree": 0, "disagree": 0, "too_close_to_tell": 1}}, "rev-vdW-DF2 against r²SCAN+rVV10": {"on_each_member's_sign": {"agree": 2, "disagree": 0}, "on_each_pair's_order": {"agree": 0, "disagree": 0, "too_close_to_tell": 1}, "mean_difference": -41.0, "mean_absolute_difference_as_percent_of_the_mean_size": 2.9, "mean_absolute_difference_in_changes_between_members_as_percent_of_their_mean_size": null}, "PBEsol against r²SCAN+rVV10": {"on_each_member's_sign": {"agree": 2, "disagree": 0}, "on_each_pair's_order": {"agree": 0, "disagree": 0, "too_close_to_tell": 1}, "mean_difference": -64.5, "mean_absolute_difference_as_percent_of_the_mean_size": 4.5, "mean_absolute_difference_in_changes_between_members_as_percent_of_their_mean_size": null}}}, {"quantity": "the harmonic wavenumber of the highest heavy-atom stretch of CH₃ on C, after the step, in cm⁻¹", "methods_and_checks": ["Plane-wave PAW DFT on slabs in VASP 6.6.1, with each method's force constants at its own minimum, for the atoms around the named group alone. In the quantity's name, M stands for an added group's central atom, A for one of the face's own atoms other than C, N, O or a chalcogen, and Hal for a halogen. A mean is over r²SCAN+rVV10's modes of that motion, by our code's assignment, whatever their phase or intensity, so neither it nor a highest mode need be where a member's band peaks. The other methods' modes are matched to those. Anharmonicity, which these values lack, lowers a stretch of H by about 4%, or more if it's hydrogen-bonded. Against 27 measured bands of groups on oxides and nitrides, mostly as powders or films, r²SCAN+rVV10's wavenumbers (with anharmonicity for stretches of H, and otherwise harmonic) are a median 1.5% off, or 27 cm⁻¹, with 11 too high. 25 are within 6%, and the worst is 9% off. Of 24 differences of 20 cm⁻¹ or more between like bands, 19 have the right sign, and their median error is 60%. 2 more measured bands couldn't be matched with a calculated one. 1 hadn't finished, and couldn't turn the verdict. That missed our marks, which were a median of 2.5%, nine in ten within 6%, four signs in five, and differences to 50%."], "members": [{"member": "Al (monomer)", "r²SCAN+rVV10": 1008.0, "rev-vdW-DF2": 986.0, "PBEsol": 1010.0}, {"member": "Ga", "r²SCAN+rVV10": 1024.0, "rev-vdW-DF2": 1001.0, "PBEsol": 1021.0}], "agreement": {"margin": 10.0, "all methods": {"on_each_member's_sign": {"agree": 2, "disagree": 0}, "on_each_pair's_order": {"agree": 1, "disagree": 0}}, "rev-vdW-DF2 against r²SCAN+rVV10": {"on_each_member's_sign": {"agree": 2, "disagree": 0}, "on_each_pair's_order": {"agree": 1, "disagree": 0}, "mean_difference": -22.5, "mean_absolute_difference_as_percent_of_the_mean_size": 2.2, "mean_absolute_difference_in_changes_between_members_as_percent_of_their_mean_size": 6.2}, "PBEsol against r²SCAN+rVV10": {"on_each_member's_sign": {"agree": 2, "disagree": 0}, "on_each_pair's_order": {"agree": 1, "disagree": 0}, "mean_difference": -0.5, "mean_absolute_difference_as_percent_of_the_mean_size": 0.2, "mean_absolute_difference_in_changes_between_members_as_percent_of_their_mean_size": 31.2}}}]}